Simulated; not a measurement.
{"material": "amorphous Hf₇₆Zr₁₇Y₇ oxynitride with 47% N", "nominal_atomic_percent": {"Hf": 29.33, "N": 28.86, "O": 32.55, "Y": 2.7, "Zr": 6.56}, "how_its_cells_were_made": "The learned potential PET-MAD-S 1.6 cooled 6 melts of about 99 atoms (starting temperature 4400 to 4500 K) at 96 to 99 K/ps, with its pressure corrected to DFT's, to 45% of their starting temperature, and then to 300 K in a few ps. VASP, in r²SCAN+rVV10 without spin, then relaxed each glass's atoms and volume at 0 K. Springs kept the hot anions from pairing. So fast a quench leaves more disorder than a real glass has, and the composition may really crystallise or unmix.", "cell": "Number 3 of 6. One cell's values scatter about the glass's.", "atoms_in_the_cell": {"Hf": 28, "N": 28, "O": 31, "Y": 2, "Zr": 7}, "structure": {"method": "A learned potential's quench, last relaxed in r²SCAN+rVV10 by our DFT code.", "cubic_cell_side_angstrom": 10.75, "positions_angstrom": {"Hf": [[10.71, 5.35, 9.21], [7.78, 9.11, 5.9], [2.29, 1.49, 3.68], [10.03, 9.64, 8.04], [1.94, 8.13, 9.03], [2.28, 3.5, 6.83], [7.01, 9.33, 2.25], [6.02, 0.7, 4.57], [0.16, 7.06, 6.4], [0.7, 9.63, 3.29], [4.89, 8.32, 0.14], [10.06, 2.18, 8.87], [7.2, 10.21, 10.01], [6.44, 6.86, 4.42], [7.24, 3.48, 9.41], [5.5, 4.07, 6.65], [10.0, 8.19, 0.2], [7.21, 3.65, 3.74], [2.06, 7.04, 1.52], [7.34, 1.02, 7.47], [3.75, 4.63, 3.59], [1.99, 10.63, 10.71], [2.04, 10.52, 6.95], [5.02, 9.18, 7.79], [9.79, 4.06, 6.3], [4.24, 1.79, 8.97], [8.88, 4.45, 1.19], [1.65, 2.74, 0.76]], "N": [[6.28, 8.3, 9.35], [0.91, 2.77, 5.03], [3.08, 10.09, 8.8], [0.99, 6.85, 10.51], [3.74, 4.17, 5.51], [3.21, 1.61, 10.74], [0.4, 3.59, 7.77], [0.31, 9.49, 9.86], [6.13, 7.61, 1.59], [3.84, 3.91, 8.27], [8.55, 9.65, 0.83], [5.41, 3.77, 2.67], [1.61, 10.62, 4.85], [7.96, 9.86, 8.01], [9.18, 8.02, 6.87], [6.34, 7.73, 6.47], [1.47, 0.47, 2.01], [10.7, 0.64, 7.24], [2.45, 3.25, 2.59], [1.62, 6.09, 7.97], [8.02, 8.18, 3.96], [1.01, 8.74, 7.29], [4.16, 0.73, 3.74], [7.68, 5.53, 2.9], [10.4, 5.52, 4.9], [9.37, 3.86, 10.01], [8.15, 1.37, 9.53], [5.66, 10.15, 0.74]], "O": [[10.29, 5.59, 2.04], [5.93, 10.51, 6.36], [2.78, 8.75, 0.43], [6.77, 5.06, 5.34], [7.1, 4.9, 0.16], [9.1, 6.88, 9.74], [5.68, 9.26, 4.03], [3.84, 6.14, 0.7], [6.21, 2.54, 5.31], [8.17, 0.45, 5.57], [2.51, 8.51, 3.0], [1.64, 4.3, 10.31], [6.97, 0.68, 2.84], [9.52, 5.66, 7.5], [0.39, 1.43, 10.43], [2.0, 5.74, 3.09], [9.04, 2.93, 4.63], [10.57, 3.07, 1.85], [3.59, 9.18, 6.24], [0.11, 8.13, 4.63], [5.99, 2.54, 7.88], [5.63, 0.24, 8.74], [9.85, 0.16, 3.46], [4.72, 6.41, 3.54], [8.03, 2.85, 1.96], [3.88, 7.41, 8.99], [2.93, 1.65, 7.24], [6.7, 5.11, 8.14], [5.66, 2.64, 10.37], [8.53, 2.8, 7.38], [0.07, 8.06, 2.05]], "Y": [[9.38, 1.1, 1.48], [5.12, 1.65, 1.48]], "Zr": [[10.15, 1.18, 5.19], [7.56, 7.04, 8.16], [3.7, 9.44, 4.27], [5.87, 5.61, 1.56], [3.11, 5.45, 9.34], [9.61, 6.88, 3.51], [0.6, 4.21, 3.42]]}}, "density": {"method": "The volume that VASP's r²SCAN+rVV10 gave after the learned potential's quench.", "known_error": "It was 4% from the measured density (root mean square) in 45 oxide glasses and dense films.", "g_per_cm3": 8.96}, "thermal_conductivity": {"method": "Calculated by the harmonic theory of Allen and Feldman, in r²SCAN+rVV10 without spin, by our plane-wave PAW DFT code. That relaxed the cell's atoms again at its volume, to 0.003 eV/Å, and found its force constants by perturbation theory, at 500 eV and Γ. They were interpolated to 4×4×4 wavevectors, with the long-ranged forces of the Born charges. A mode's diffusivity sums its couplings to the others by the heat flux, and we gave that sum's delta function a Gaussian's standard deviation of 1.1 meV, which is four spacings of the lower half of the modes. The modes have Bose–Einstein statistics, and the structure is frozen at every temperature. Anharmonicity, the long free paths of sound waves, any electrons' heat and a film's interfaces are left out.", "known_error": "It usually reads low, and it failed its check on films. For about 55 bulk oxide glasses at room temperature, it gave a median 0.8 of the measured value, and 0.65 to 1.1 for eight in ten. About a quarter of those were measured as diffusivities, which we multiplied by our own heat capacities. For 19 oxide and nitride films the median was 0.8 too, but that range was 0.5 to 1.6, and it predicted the changes between one laboratory's films no better than assuming none. In–Zn and In–Ga–Zn oxides read 0.45 to 0.75, and no oxide of Hf or Zr could be checked. Other temperatures are nearly unchecked, and the cold values can be much lower still, as Si₃N₄'s was at 100 K.", "at_300_k_w_per_m_k": 0.839, "along_x_y_and_z_at_300_k_w_per_m_k": [0.789, 0.892, 0.837], "by_temperature_w_per_m_k": {"100 K": 0.408, "150 K": 0.563, "200 K": 0.684, "250 K": 0.774, "300 K": 0.839, "400 K": 0.922, "500 K": 0.968, "600 K": 0.996}}, "dielectric_response": {"method": "Perturbation theory in r²SCAN+rVV10 by our DFT code, on a shifted 2×2×2 mesh, with the ions' part from the harmonic modes at Γ. One soft mode can dominate that part in a cell.", "known_error": "These weren't themselves checked against measurements. In 356 oxide cells both constants were a median 2% above those of a method in VASP, whose static constant erred by about 25% against measured oxides. That one was 1.6 to 1.8 times too high for five of nine films with much La or Zr, and only 0.4 to 0.6 of the four highest measured constants, those of Nb₂O₅, SrTa₂O₆, LaLuO₃ and a bismuth borate.", "electronic_dielectric_constant": 6.06, "static_dielectric_constant": 30.2, "mean_born_charges_e": {"Hf": 4.85, "N": -3.37, "O": -2.74, "Y": 4.2, "Zr": 5.0}}, "run_times": ["r²SCAN+rVV10 relaxation, perturbation theory with a field and Allen–Feldman sums in our DFT code (96 atoms): 720 s on 16 vCPUs (AMD EPYC)."]}